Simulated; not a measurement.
{"formula": "WS2", "space_group": "P6_3/mmc", "property": "quasiparticle band gap", "method": {"name": "G₀W₀ from r²SCAN, without phonons or spin–orbit coupling, but for the values that name the coupling", "program": "dft", "known_error": "In our tests on nine chalcogenides, nitrides and silicides of early transition metals, G₀W₀ from r²SCAN missed the measured gap by 0.15 eV on average, and was usually too wide."}, "notes": ["For the gap with spin–orbit coupling, each band edge is moved as the coupling moves it in r²SCAN.", "The DFT code gives the quasiparticle levels, and our own scripts extrapolate them in plane waves and k-points and interpolate them onto a denser mesh of k-points.", "Coordinates of k are in the reciprocal axes of the conventional cell.", "The remaining notes are on the crystal's structure and ground state.", "A crystal with this formula and space group has been made, but this one began from another, predicted structure, and needn't have the same arrangement of atoms."], "values": {"band_gap_eV": 1.65, "gap_type": "indirect", "valence_top_at": "Γ", "conduction_bottom_at": "near k = (0.17, 0.17, 0)", "least_direct_gap_eV": 2.31, "least_direct_gap_at": "H", "numerical_error_eV": 0.06, "quasiparticle_weight_at_valence_top": 0.76, "quasiparticle_weight_at_conduction_bottom": 0.77, "gap_between_the_same_states_in_r²SCAN_eV": 1.24, "gap_between_the_same_states_with_bare_exchange_eV": 5.8, "band_gap_with_spin_orbit_eV": 1.59, "least_direct_gap_with_spin_orbit_eV": 2.05}, "measured": ["Measured: band gap 1.4 eV (layered van der Waals crystal, 300 K, ionic liquid-gated ambipolar transistor transfer curves).", "Measured: band gap 1.3 eV (approximate).", "Measured: band gap 1.35 eV (indirect, bulk).", "Measured: smallest direct gap 1.97 eV (spectroscopic ellipsometry).", "Measured: smallest direct gap 2.0 eV (300 K, A exciton transition energy, exciton binding not added)."], "structure": {"cell": {"a": 3.173, "c": 12.623}, "sites": [["W", "2b", 0, 0, 0.25], ["S", "4f", "1/3", "2/3", 0.1263]], "relaxed_in": "r²SCAN+rVV10", "starting_structure": "a calculated one from the Open Quantum Materials Database"}, "ground_state": {"method": "r²SCAN+rVV10", "program": "dft", "energy_above_hull_meV_per_atom": 6, "band_gap_eV": 1.22, "band_gap_with_spin_orbit_eV": 1.16, "magnetic_order": "none"}, "notes_on_the_results": {"notes": ["G₀W₀ starts from r²SCAN without rVV10, whose gap on this structure is 1.24 eV.", "On 243 k-points, with the screening and the empty bands cut off at 100 eV, G₀W₀'s gap is an unconverged 1.57 eV. Extrapolating the mesh, from 98 and 243 points, changes that by 0.00 eV. Extrapolating the basis, by runs with harder PAW files and cutoffs of up to 400 eV on a coarser mesh, and by a remainder that is fitted to higher cutoffs in small cells, changes it by +0.08 eV. An edge lies between the mesh's points, where the correction is interpolated. The numerical error is about ±0.06 eV, mostly from the basis.", "The remaining notes are on the crystal's structure and ground state.", "The crystal lies 6 meV per atom above another structure of this formula, a measured one (COD 9012191) in space group P6_3/mmc too but with its atoms arranged differently."]}, "run_times": {"this_property": ["G₀W₀@r²SCAN quasiparticle energies with their ground state, 4 runs (6 atoms): from 5 s (9 k-points, 276 bands, 100 eV screening cutoff) to 28 s (9 k-points, 1,088 bands, 260 eV screening cutoff) on 4 vCPUs (AMD EPYC), summing to 65 s.", "G₀W₀@r²SCAN quasiparticle energies with their ground state, 2 runs (6 atoms): 13 s (243 k-points, 276 bands, 100 eV screening cutoff) and 23 s (9 k-points, 2,039 bands, 400 eV screening cutoff) on 16 vCPUs (AMD EPYC).", "r²SCAN+rVV10 single point with band energies, 2 runs (6 atoms, 98 k-points): 5 s (bands at 37 k-points) and 5 s (bands at 3 k-points) on 4 vCPUs (AMD EPYC).", "r²SCAN single point, 2 runs (6 atoms): 3 s (98 k-points) and 4 s (432 k-points) on 4 vCPUs (AMD EPYC).", "r²SCAN single point with band energies, 4 runs (6 atoms, 98 k-points): from 3 s (bands at 14 k-points) to 6 s (bands at 79 k-points) on 4 vCPUs (AMD EPYC), summing to 18 s.", "r²SCAN+SOC single point with band energies (6 atoms, 98 k-points, with a search for the band edges over many further k-points): 5 s on 16 vCPUs (AMD EPYC).", "Together these used 18 vCPU-minutes."]}}